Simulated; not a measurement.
{"property": "migration barrier of a dopant or an impurity", "host": "Y3Al5O12", "host_structure": "garnet", "guest": "S", "defect": "interstitial S", "charge": 2, "unpaired_electrons": 0, "choice_of_charge": "A rough first look in r²SCAN tried the charges +2, 0 and −2. This one was taken as the lowest of those over part of the gap. It needn't be the stable one at a given Fermi level.", "definition": "The highest point of the lowest path that was found on which the guest can travel without end in at least one direction, counted from the defect's lowest form (a form is a relaxed local minimum), at a fixed charge and spin. As for diffusion in equilibrium, the path needn't pass through that form, though a guest that starts there has to get out of it first. The guest may take a host atom's site while that atom stays beside it (within 3.3 Å for the lowest form, unless the path has a lower one, and about 4.7 Å on the way, or 0.3 Å more in the larger cell). It leaves out the energy to form the defect, and any trapping at others.", "method": "Plane-wave PAW DFT in our DFT code, on the host's r²SCAN lattice, with the supercell fixed and all atoms free. Forms were relaxed from many starts and joined by climbing-image elastic bands, in r²SCAN at 420 eV, in 80 sites with one mean-value k-point. The search then went on from its low forms and hops in 320 sites with the Γ point. In all it took 179 relaxations and 121 bands in r²SCAN. r²SCAN's barrier is from single points on the deciding structures, at 520 eV with one mean-value k-point. HSE06's adds to each of those the change from r²SCAN to HSE06 in the 80-site cell, where both relaxed the forms and the bands. HSE06 had no search of its own. The barrier has no spin polarisation. Single points at 420 eV, with the searches' k-points, then tested the lowest form and the highest saddle against r²SCAN's triplet and, if that lay under 2.5 eV above, against a start with opposite spins. Warnings about magnetism can come from those. A charged cell has a uniform background, and no correction, which would nearly cancel in a barrier. There is no zero-point, thermal, spin–orbit or added dispersion term.", "known_errors": "Against measured barriers of interstitials, r²SCAN missed 13 in covalent semiconductors, mostly silicon, by 0.11 eV on average (at worst 0.75 too low); 5 of H, Li and He in TiO₂, SnO₂ and In₂O₃ by 0.42 eV on average (at worst 1.15 too low); and 10 loosely measured ones, most in nitrides, by 0.43 eV on average (at worst 1.15 too low). HSE06 did about as well. None was of a halogen or in HfO₂, ZrO₂ or Al₂O₃, and a measured barrier can include trapping or be along a harder direction. The search can miss a lower form or path. A second one, with other random starts and twice the effort, moved 3 of 97 barriers by over 0.1 eV. VASP, on the same structures, came within 0.02 eV of 18 r²SCAN barriers of closed-shell defects in hosts with a gap, on average, and 0.11 at worst.", "migration_barrier_eV": {"r2SCAN": 1.25, "HSE06": 1.41}, "r2SCAN_barrier_is_for_travel": "in all three dimensions", "directions": {"about": "These are r²SCAN's as relaxed, and those by extent count from form A. Directions and planes are in the conventional cell, and stand for their equivalents, which together may span more dimensions than one path does. All but the lowest had a lighter search, and so are upper bounds.", "r2SCAN_barriers_by_extent_of_travel_eV": {"in all three dimensions": 1.26}}, "path": {"about": "Structures and energies here are r²SCAN's as relaxed, before the final single points, and energies count from form A. A letter stands for all of a form's copies by symmetry, and a hop may be taken either way. Up to five of the lowest forms are listed, with those on the path. Other atoms than those named may lie well off their sites.", "forms": {"A": {"r2SCAN_energy_eV": 0.0, "is": "S 0.9 Å from a site of Al, with a displaced Al atom 2.2 Å from it. Nearest to the guest are 2 O at 1.58 to 1.63 Å."}, "B": {"r2SCAN_energy_eV": 0.13, "is": "S 0.8 Å from a site of Al, with a displaced Al atom 2.3 Å from it. Nearest to the guest are 2 O at 1.57 to 1.62 Å."}, "C": {"r2SCAN_energy_eV": 0.18, "is": "S between the sites. Nearest to the guest are 2 O at 1.58 to 1.66 Å."}, "D": {"r2SCAN_energy_eV": 0.27, "is": "S between the sites. Nearest to the guest are 2 O at 1.61 to 1.63 Å."}, "E": {"r2SCAN_energy_eV": 0.34, "is": "S between the sites, with a displaced Al atom 2.7 Å from it. Nearest to the guest are 2 O at 1.61 to 1.63 Å."}, "F": {"r2SCAN_energy_eV": 0.44, "is": "S between the sites. Nearest to the guest are 2 O at 1.61 to 1.67 Å."}, "G": {"r2SCAN_energy_eV": 0.7, "is": "S between the sites. Nearest to the guest are 2 O at 1.58 to 1.74 Å."}, "H": {"r2SCAN_energy_eV": 0.83, "is": "S between the sites. Nearest to the guest are 2 O at 1.56 to 1.73 Å."}}, "hops": [{"hop": 1, "between": ["D", "A"], "largest_moves": "Al by 2.1 Å, S by 1.4 Å and O by 1.2 Å", "r2SCAN_energies_along_it_eV": [0.27, 0.48, 0.95, 1.19, 0.95, 0.83, 0.62, 0.0]}, {"hop": 2, "between": ["F", "D"], "largest_moves": "Al by 1.4 Å, S by 1.1 Å and Al by 1.1 Å", "r2SCAN_energies_along_it_eV": [0.44, 1.26, 1.11, 0.75, 0.63, 0.53, 0.44, 0.27], "is_the_highest": true}, {"hop": 3, "between": ["F", "C"], "largest_moves": "O by 1.1 Å and S by 0.9 Å", "r2SCAN_energies_along_it_eV": [0.44, 0.56, 0.66, 0.53, 0.3, 0.18]}, {"hop": 4, "between": ["H", "C"], "largest_moves": "Al by 1.1 Å, S by 1.0 Å, O by 1.0 Å and O by 0.9 Å", "r2SCAN_energies_along_it_eV": [0.83, 0.92, 0.73, 0.71, 0.34, 0.18]}, {"hop": 5, "between": ["H", "G"], "largest_moves": "S by 0.7 Å, Al by 0.7 Å and O by 0.6 Å", "r2SCAN_energies_along_it_eV": [0.83, 0.92, 0.87, 0.74, 0.7]}, {"hop": 6, "between": ["G", "B"], "largest_moves": "Al by 1.5 Å and S by 1.0 Å", "r2SCAN_energies_along_it_eV": [0.7, 0.85, 0.87, 0.97, 0.68, 0.39, 0.13]}, {"hop": 7, "between": ["E", "B"], "largest_moves": "O by 0.9 Å and S by 0.7 Å", "r2SCAN_energies_along_it_eV": [0.34, 0.68, 0.5, 0.26, 0.13]}, {"hop": 8, "between": ["D", "E"], "largest_moves": "S by 1.0 Å", "r2SCAN_energies_along_it_eV": [0.27, 0.41, 0.81, 0.49, 0.34]}, {"hop": 9, "between": ["D", "F"], "largest_moves": "Al by 0.5 Å and O by 0.4 Å", "r2SCAN_energies_along_it_eV": [0.27, 0.32, 0.41, 0.46, 0.44]}], "a_sequence_of_hops_that_repeats": [1, 2, 3, 4, 5, 6, 7, 8, 9, 3, 4, 5, 6, 7, 8, 1], "at_the_highest_saddle": "Nearest to the guest are 1 O at 1.57 Å and 1 O at 2.08 Å.", "in_HSE06": "Its value is from another path than this one, which comes close in r²SCAN."}, "r2SCAN_as_relaxed_by_sites_in_the_supercell_eV": {"80": 1.34, "320": 1.25, "80, for the larger cell's form and saddle": 1.35}, "structures": {"about": "The cells are the host's r²SCAN ones. The atoms are those within 4.5 Å of the guest, in Å from it, as r²SCAN relaxed them. The saddle needn't lie beside the lowest form.", "space_group": "Ia-3d (230)", "conventional_cell_ang": [[12.009, 0.0, 0.0], [0.0, 12.009, 0.0], [0.0, 0.0, 12.009]], "supercell_ang": [[12.009, 12.009, 0.0], [12.009, -12.009, 0.0], [-12.009, 0.0, -12.009]], "lowest_form": ["S 0.00 0.00 0.00", "O 0.36 -1.44 -0.54", "O -1.18 0.76 -0.83", "Al -1.22 -0.06 1.89", "O -0.20 1.41 1.85", "O 1.04 0.70 -2.32", "Al 2.20 1.29 -1.11", "O -2.12 -1.43 1.27", "O 2.87 0.07 0.01", "O 1.78 -1.10 2.07", "Al 2.38 -1.75 0.36", "Y -0.75 2.93 0.34", "O 1.64 2.56 0.00", "Al -0.73 1.30 -2.71", "Y 2.22 1.38 1.90", "Y -0.88 -3.21 0.38", "Y 0.73 -1.78 -2.79", "O -1.13 -0.50 -3.25", "O -0.54 -0.51 3.56", "O -0.42 3.07 -2.00", "O -1.19 -2.93 -2.02", "O 2.60 -2.31 -1.42", "O -3.40 -1.07 -1.34", "Al 0.71 -1.77 3.30", "Al -2.29 -1.68 -2.59", "O 1.61 -3.45 0.74", "O -2.52 0.81 2.88", "Al -0.72 1.70 3.58", "O -3.14 2.54 0.71", "O -0.42 -3.01 2.79", "Al -3.83 -1.70 0.46", "Y -3.88 1.31 -1.11", "O -2.55 1.85 -2.90", "O -4.41 0.12 0.79", "Al -3.85 1.40 1.86"], "highest_saddle": ["S 0.00 0.00 0.00", "O -0.99 -0.33 1.17", "O 0.18 2.01 0.49", "O 1.16 0.58 -1.77", "O 0.98 -2.07 0.19", "Al 1.67 1.77 -0.54", "Al 0.21 -1.85 1.81", "O 1.28 -0.57 2.39", "Al -1.65 1.93 1.13", "Y -1.65 0.27 -2.22", "Al 1.60 -1.22 -2.22", "O -0.25 -1.56 -2.56", "O -2.12 2.04 -0.74", "O 2.77 1.20 0.68", "O -0.93 1.51 2.84", "O -2.67 -1.56 -1.31", "Y 3.01 -1.22 1.02", "Y 1.53 1.75 2.56", "O -1.32 -2.65 1.81", "Y -3.04 -1.35 1.06", "Al -1.46 -2.72 -1.93", "O 3.26 -0.90 -1.38", "O -3.29 1.17 1.40", "O -0.89 2.16 -3.20", "O 2.14 3.04 -1.61", "Al -1.49 3.25 -1.93", "O -0.93 -3.89 -0.72", "Y 1.51 1.86 -3.55", "Al -1.51 0.28 4.01", "O 2.07 -3.00 -2.33", "O 1.89 -0.64 -3.90", "O -1.83 3.65 1.60", "O -2.75 -0.85 3.44"]}, "warnings_in_any_run_including_those_set_aside": {"cutoff_below_recommended": "The cutoff of 420 eV is below the recommended 500 eV.", "changed_orbitals": "An atom's p, d or f electrons moved to other orbitals or atoms between two SCF runs.", "neb_end_point": "The last end point is at least 0.117 eV higher than another geometry on the same side of the energy maximum, so the barrier from this end point is underestimated.", "lost_moment": "An atom or the cell lost its initial magnetic moment."}, "run_times": ["a first look at one charge, with several r²SCAN relaxations side by side, in our DFT code (81 atoms): 192 s on 16 vCPUs (AMD EPYC).", "a stretch of the search, which is many r²SCAN relaxations and elastic bands, in our DFT code, 5 runs (81 to 321 atoms): 396 to 6,488 s each on 16 vCPUs (AMD EPYC).", "r²SCAN single point, in our DFT code, 2 runs (81 atoms): 12 to 13 s each on 16 vCPUs (AMD EPYC).", "r²SCAN single point, at the higher cutoff and on the finer mesh, in our DFT code, 7 runs (321 atoms): 86 to 103 s each on 16 vCPUs (AMD EPYC).", "relaxations in r²SCAN and then in HSE06, in our DFT code, 3 runs (81 atoms): 57 to 71 s each on 16 vCPUs (AMD EPYC).", "elastic bands in r²SCAN and then in HSE06, with their ends' relaxations, in our DFT code, 4 runs (81 atoms): 304 to 594 s each on 16 vCPUs (AMD EPYC, Intel Xeon).", "HSE06 single point, in our DFT code (81 atoms): 34 s on 16 vCPUs (AMD EPYC).", "r²SCAN single points that test a closed shell against spin-polarised states, in our DFT code (321 atoms): 328 s on 16 vCPUs (AMD EPYC).", "r²SCAN and HSE06 single points that test a closed shell against spin-polarised states, in our DFT code, 2 runs (81 atoms): 136 s each on 16 vCPUs (AMD EPYC)."]}